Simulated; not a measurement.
{"formula": "Y2PdTe", "space_group": "R-3m", "property": "Bader charges", "method": {"name": "r²SCAN+rVV10, with Bader's analysis of the density", "program": "our DFT code", "known_error": "In our tests on over 100 crystals, our DFT code's and VASP's mean charges of an element differed by 0.01 e in the median, and by about 0.3 e at most, in perchlorates, where our DFT code's match a calculation with all the electrons."}, "notes": ["A Bader charge is not an oxidation state: in a salt it's usually smaller, and in an alloy it also counts how the atoms share the space.", "Our own script averages the atoms' charges, and gives any maximum of the density on a bond between two like atoms of a non-metal or metalloid to those atoms.", "Electrons between the atoms, as in an electride, count as an atom's unless the density has a maximum there.", "The values leave out spin–orbit coupling."], "structure": {"cell": {"a": 4.123, "c": 21.792}, "sites": [["Y", "6c", 0, 0, 0.2614], ["Pd", "3a", 0, 0, 0], ["Te", "3b", 0, 0, 0.5]], "relaxed_in": "r²SCAN+rVV10", "starting_structure": "a calculated one from the Alexandria database"}, "values": {"mean_charges_e": {"Y": 1.72, "Pd": -2.01, "Te": -1.42}, "mean_basin_volumes_Å3": {"Y": 16.6, "Pd": 33.7, "Te": 40.0}}, "ground_state": {"method": "r²SCAN+rVV10", "program": "our DFT code", "energy_above_hull_meV_per_atom": 77, "magnetic_order": "none"}, "run_times": {"this_property": ["Our DFT code, r²SCAN+rVV10 single point with Bader charges (4 atoms, 2,048 k-points): 14 s on 4 vCPUs (AMD EPYC)."]}}